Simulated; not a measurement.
{"formula": "Sr2Au2Al", "space_group": "C2/m", "property": "orbital make-up of the electronic states", "method": {"name": "r²SCAN, with Löwdin's projections of the states", "program": "our DFT code", "known_error": "In our tests on 61 crystals, our DFT code and VASP agreed within 0.05 eV on a centre and 1 point on a share nine times in ten, but another choice of orbitals often changes a share by 10 to 60% of itself, and typically moves a centre by 0.1 eV, or by 0.3 for an early metal's d and 0.7 for a metal's p."}, "notes": ["Our DFT code projects the states on free atoms' orbitals, made orthogonal by Löwdin's method, and our own script averages over energy, so counts and shares are approximate.", "A shell's centre is the mean energy of the middle 80% of its filled states, over all its element's atoms, and its marks are the means around their 10% and 90% points. Its count includes its share of the bonds, so a formally empty shell has one too.", "Energies are from the Fermi level, and states are counted down to −12 eV, or −17 for Al 3p. A shell may have gaps between its marks, so its centre is a mean and needn't be a level. Weight in a distant band can pull a mark far out, and the centre too.", "Densities of states are of both spins, and are converged to about 5%, except beside narrow peaks and in dips. Those at the Fermi level are averaged over about 0.1 eV, so beside a steep edge they take in its tail.", "The rest of the states lies in shells that aren't named, such as most elements' outer s, or in no orbital, as between the atoms. Most metals' empty p shells aren't projected on, so their neighbours' counts and shares take in part of that weight.", "The empty d shell of Sr is projected on for the shares, and not for the counts.", "The d shell of Sr is wide enough to take in part of the neighbours' states, so its weight at the Fermi level can be too high.", "These states are calculated without spin–orbit coupling, which would split Au 5d."], "values": {"filled_shells": {"Au 5d": {"electrons_per_atom": 9.8, "centre_eV": -4.9, "lower_mark_eV": -5.6, "upper_mark_eV": -4.1}, "Al 3p": {"electrons_per_atom": 2.7, "centre_eV": -2.64, "lower_mark_eV": -5.9, "upper_mark_eV": -0.2}}, "states_at_the_fermi_level_per_eV_per_atom": 0.67, "mean_states_per_eV_per_atom_in_ranges_from_the_fermi_level": {"−1.5 to 0 eV": 0.42, "−0.3 to 0 eV": 0.61, "0 to 0.3 eV": 0.63, "0 to 1.5 eV": 0.62}, "shares_at_the_fermi_level_percent": {"Sr 4d": 42, "Al 3p": 28, "Au 5d": 5, "the rest": 25}, "states_at_the_fermi_level_per_eV_per_atom_of_its_element": {"Sr 4d": 0.7, "Au 5d": 0.082, "Al 3p": 0.95}}, "structure": {"cell": {"a": 11.918, "b": 4.513, "c": 11.349, "beta": 118.97}, "sites": [["Sr", "4i", 0.0041, 0, 0.1667], ["Sr", "4i", 0.1855, 0, 0.61], ["Au", "4i", 0.3426, 0, 0.9327], ["Au", "4i", 0.4984, 0, 0.6294], ["Al", "4i", 0.2783, 0, 0.1279]], "relaxed_in": "r²SCAN", "starting_structure": "a calculated one from the Alexandria database"}, "ground_state": {"method": "r²SCAN", "program": "our DFT code", "energy_above_hull_meV_per_atom": 36, "magnetic_order": "none"}, "notes_on_the_results": {"notes": ["Within 1.5 eV of the Fermi level the density of states, per eV and atom and averaged over about 0.1 eV, is highest (0.82) at the upper end of that range. Within 1.5 eV of the Fermi level it is lowest (0.29) at −1.10 eV."]}, "run_times": {"this_property": ["Our DFT code, r²SCAN single point with density of states, 2 runs (10 atoms, 9×9×9 k-mesh, 16×16×16 k-mesh for the density of states): 3.2 to 3.3 min each on 16 vCPUs (Intel Xeon).", "Of these, the runs added for the analysis of the shells (methods run: r²SCAN) used 53 vCPU-minutes.", "Of these, the runs added for the analysis of the Fermi level (methods run: r²SCAN) used 51 vCPU-minutes.", "A calculation may also rest on runs that weren't added for it."]}}